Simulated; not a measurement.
{"formula": "Cd4B6O13", "space_group": "I-43m", "property": "band gap", "method": {"name": "HSE06, without phonons or spin–orbit coupling, but for the values that name the coupling", "program": "dft", "known_error": "In our tests on crystals other than halides to which it gave 4 to 6 eV, HSE06 missed 14 measured band gaps by 0.4 eV on average, nearly always too narrow, and 28 edges of absorption by as much, either way."}, "values": {"band_gap_eV": 4.2, "gap_type": "indirect", "valence_top_at": "N", "conduction_bottom_at": "Γ", "least_direct_gap_eV": 4.31, "least_direct_gap_at": "Γ", "band_gap_with_spin_orbit_eV": 4.2}, "structure": {"cell": {"a": 7.806}, "sites": [["Cd", "8c", 0.1586, 0.1586, 0.1586], ["B", "12d", 0.25, 0.5, 0], ["O", "2a", 0, 0, 0], ["O", "24g", 0.1462, 0.1462, 0.4387]], "relaxed_in": "r²SCAN", "starting_structure": "a calculated one from the Materials Project"}, "ground_state": {"method": "r²SCAN", "program": "dft", "energy_above_hull_meV_per_atom": 24, "band_gap_eV": 2.97, "magnetic_order": "none"}, "notes_on_the_results": {"notes": ["Spin–orbit coupling doesn't change the gap in r²SCAN on this structure, and so is taken not to change HSE06's."]}, "run_times": {"this_property": ["HSE06 single point (23 atoms, 32 k-points): 9 s on 16 vCPUs (AMD EPYC 9R45).", "r²SCAN+SOC single point with band energies (23 atoms, 32 k-points, with a search for the band edges over many further k-points): 49 s on 16 vCPUs (Intel Xeon).", "Together these used 15 vCPU-minutes.", "Of these, the runs added for a study of the band edges with spin–orbit coupling (methods run: r²SCAN+SOC) used 13 vCPU-minutes.", "A calculation may also rest on runs that weren't added for it."]}}